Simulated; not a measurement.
{"fragment": "CH", "formula": "CH", "covered_by": "Si*, 15 in the cell, or 13.5 a nm²", "face": "CoSi₂(111)", "about": "Part of a network of reactions for the thermal atomic layer deposition of CoSi2 on itself. The slab was cut from the crystal at rev-vdW-DF2's lattice (a = 5.349 Å), and is 10.7 Å thick, with its lowest 50% of atoms held and Si outermost. In rev-vdW-DF2 it had the lowest surface energy of 18 endings of 9 low-index faces that aren't polar, each in its smallest cell, at chemical potentials midway between those of the film's equilibria with its two neighbouring solids. In rev-vdW-DF2's tests of this slab with Cl, CO and an adatom, a finer k-mesh than the energies' moved an energy of adsorption by up to 0.02 eV (1.6%), a wider cell (where the site was the same) by 0.01 eV (1.2%), and more held layers by 0.09 eV (7.5%), where the percentages are of those energies' mean size.", "method": "Plane-wave PAW DFT in our DFT code. rev-vdW-DF2 made the structures and vibrations, from starts that learned potentials proposed, and r²SCAN+rVV10, optB88-vdW and RPBE are single points on those structures. optB88-vdW is close kin to rev-vdW-DF2, so their agreement shows little. RPBE has no dispersion, so it binds large fragments too weakly, to the slab and to each other. A star marks what is adsorbed. Energies are electronic, with no zero-point energy unless they say so. PET-MAD ran with D3 dispersion. The slab is Co36Si72, with its lowest 54 atoms held, in a cell of 1.12 nm² by 27.5 Å, with a dipole correction. Its k-mesh is 2×2 shifted for structures and 3×3 shifted for energies, which are extrapolated from a Gaussian smearing of 0.2 eV. Each energy had a search for lower electronic states. rev-vdW-DF2's also tested for a magnet, and the other methods have spin only where it found one. In a bond or a structure the slab's atoms are marked (s) and the layer's (l), and z is from the slab's highest atom under the layer alone. Atoms count as bonded within 1.22 times the sum of their covalent radii plus 0.1 Å, and hollows of different stacking aren't told apart. Wavenumbers are with the slab held still, so by the reduced mass the stretch of a bond to one of its atoms is too low, by up to about half where that atom is much the lighter. The layer is held still too, so the stretch of a heavy atom's bond to one of its light atoms can be several times too low. The layer serves as the surface. Its atoms stay near their places in the lowest arrangement found in which all touch the slab, and none of the slab's moves by over about 1.8 Å. Each energy is taken against that layer alone. Whatever the equation names is added to the whole layer. Whether such a layer would form, or last at a process's temperature, isn't tested here.", "the_layer_alone_in_rev-vdW-DF2": {"copies_by_their_bonds": {"Si to 1 Co and 3 Si": 9, "Si to 1 Si": 6}, "contacts_of_bonding_length_between_copies": {"Si–Si": 18}}, "known_errors": ["Against 9 binding energies of H, O and small molecules on Ru, Rh and Ir, derived from measurements, the mean absolute error was 0.33 eV (29% of the mean size) in rev-vdW-DF2, 0.49 (43%) in r²SCAN+rVV10, 0.33 (29%) in optB88-vdW and 0.29 (25%) in RPBE. In rev-vdW-DF2, all of them were too strong. RPBE's error is mostly that of NH₃ and two alkanes, which it binds too weakly or not at all. In rev-vdW-DF2, 7 differences between them of over 0.2 eV (0.61 on average) were 25% off, and 100% had the right sign. So rev-vdW-DF2 missed our pass mark (0.2 eV and 25%, with differences under 50% off and 85% right in sign). Trends between faces are barely tested. No measured case had a halogen, a precursor or a large ligand, or was on Mo or a compound.", "That check is of clean faces. Among spectators only two values were checked, water's binding among O on Ru and CO's barrier to burning among O on Rh (with 0.44 of a layer, against the measured 0.5), and the mean absolute error was 0.18 eV (20% of the mean size) in rev-vdW-DF2, 0.33 (37%) in r²SCAN+rVV10, 0.18 (21%) in optB88-vdW and 0.27 (30%) in RPBE. These are too few for a pass.", "A lower arrangement may exist. A fragment that is no step's reactant has seldom had such a start.", "Of 161 random states and tops on covered faces, a search twice as long from another seed found one lower by over 0.1 eV for 29 (18%), by 1.12 eV at most, and only a higher one for 25. It found one for 1 of the 2 that had none.", "In 14 random cases with no spin in the narrower cells, VASP's r²SCAN+rVV10 gave the saddles' heights over their two ends within 0.008 eV of this program's on average (1.0% of their mean size), and 0.04 eV at worst."], "search": "The learned potential PET-MAD relaxed 32 starts, and then 16 changes to the lowest. Another learned potential relaxed the lowest again, with more starts. DFT relaxed 2 of the proposed structures.", "reaction": "CH4(g) → CH* + 1.5 H2(g)", "its_energy_eV": {"covered": {"rev-vdW-DF2": 0.82, "r²SCAN+rVV10": 0.79, "optB88-vdW": 0.86, "RPBE": 1.25, "range": "0.46 eV, 49% of their mean size (0.07 eV without RPBE)", "signs": "agree"}, "clean": {"rev-vdW-DF2": 1.89, "r²SCAN+rVV10": 1.9, "optB88-vdW": 1.95, "RPBE": 2.31}}, "rise_from_the_clean_face_eV": {"rev-vdW-DF2": -1.07, "r²SCAN+rVV10": -1.11, "optB88-vdW": -1.09, "RPBE": -1.06, "range": "0.05 eV, 5% of their mean size (0.04 eV without RPBE)", "signs": "agree"}, "in_rev-vdW-DF2": {"bonded": "C to 3 Si", "bonded_on_the_clean_face": "C to 2 Co and 2 Si", "bonds_to_the_slab_Å": {"C1–Si(l)": [1.92, 1.92], "C1–Si(s)": [1.95]}, "own_bonds_Å": {"C1–H2": 1.1}, "bader_charge_e": -1.86, "bader_charges_e": {"C1": -1.92, "H2": 0.06}, "work_function_eV": {"the_layer_alone": 5.05, "with_it": 4.99}, "wavenumbers_cm-1": "407 510 610 781 890 2947", "structure_Å": "C1 0.00 0.00 1.66; H2 0.58 0.33 2.54; Si(s) 0.54 0.33 -0.19; Si(l) 0.20 -1.88 1.34; Si(l) -1.53 1.12 1.35"}, "run_times": ["a search for a fragment's layers with the learned potential PET-MAD (134 atoms): 4,875 s on 16 vCPUs (AMD EPYC).", "anneals by molecular dynamics, and relaxations with a learned potential, and not DFT (123 atoms): 109 s on one shared H100.", "relaxations with a learned potential, and not DFT, 2 runs (123 to 125 atoms): 1 to 3 s each on one shared H100.", "rev-vdW-DF2 relaxation of a slab in our DFT code, 7 runs (123 to 125 atoms): 67 to 259 s each on 16 vCPUs (AMD EPYC, Intel Xeon).", "rev-vdW-DF2 single point on a slab in our DFT code, with a search for lower electronic states, 3 runs (123 to 125 atoms): 48 to 419 s each on 16 vCPUs (AMD EPYC, Intel Xeon).", "a search for a fragment's poses with the learned potential PET-MAD (125 atoms): 349 s on 16 vCPUs (AMD EPYC).", "r²SCAN+rVV10 single point on a slab in our DFT code, with a search for lower electronic states, 2 runs (123 to 125 atoms): 173 to 233 s each on 16 vCPUs (AMD EPYC).", "optB88-vdW single point on a slab in our DFT code, with a search for lower electronic states, 2 runs (123 to 125 atoms): 67 to 120 s each on 16 vCPUs (AMD EPYC, Intel Xeon).", "RPBE single point on a slab in our DFT code, with a search for lower electronic states, 2 runs (123 to 125 atoms): 46 to 48 s each on 16 vCPUs (AMD EPYC).", "rev-vdW-DF2 force constants of an adsorbate by finite differences in our DFT code (125 atoms): 201 s on 16 vCPUs (AMD EPYC)."]}